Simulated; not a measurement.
{"fragment": "SiN(CH3)2", "formula": "SiC2H6N", "face": "ScSi(010)", "about": "Part of a network of reactions for the thermal atomic layer deposition of ScSi on itself. The slab was cut from the crystal at rev-vdW-DF2's lattice (a = 3.975, b = 9.870, c = 3.658 Å), and is 7.6 Å thick, with its lowest 50% of atoms held and Sc and Si outermost. In rev-vdW-DF2 it had the lowest surface energy of 26 endings of 9 low-index faces that aren't polar, each in its smallest cell, at chemical potentials midway between those of the film's equilibria with its two neighbouring solids. In rev-vdW-DF2's tests of this slab with Cl, CO and an adatom, a finer k-mesh than the energies' moved an energy of adsorption by up to 0.01 eV (0.6%), a wider cell (where the site was the same) by 0.007 eV (0.3%), and more held layers by 0.02 eV (1.1%), where the percentages are of those energies' mean size. Its low work function can bring the program's warning of density in the vacuum, but 7.5 Å more vacuum moved the energies of HN(CH₃)₂, CH₃ and Br by at most 0.001 eV (0.1% of their binding).", "method": "Plane-wave PAW DFT. rev-vdW-DF2 made the structures and vibrations, from starts that learned potentials proposed, and r²SCAN+rVV10, optB88-vdW and RPBE are single points on those structures. optB88-vdW is close kin to rev-vdW-DF2, so their agreement shows little, and RPBE has no dispersion, so it binds large fragments too weakly. A star marks what is adsorbed. Each fragment is alone in its cell on a clean face, where a film that grows is crowded and rough. Energies are electronic, with no zero-point energy unless they say so. The slab is Sc32Si32, with its lowest 32 atoms held, in a cell of 1.16 nm² by 25 Å, with a dipole correction. Its k-mesh is 2×2 shifted for structures and 3×3 for energies, which are extrapolated from a Gaussian smearing of 0.2 eV. Each energy had a search for lower electronic states. rev-vdW-DF2's also tested for a magnet, and the other methods have spin only where it found one. Free molecules and solids were relaxed in rev-vdW-DF2 too, in cells and meshes of their own, and each method has one cutoff for them and the slab. Atoms count as bonded within 1.22 times the sum of their covalent radii plus 0.1 Å, and hollows of different stacking aren't told apart. Wavenumbers are with the slab held still, so by the reduced mass the stretch of a bond to one of its atoms is too low, by up to about half where that atom is much the lighter.", "search": "The learned potential PET-MAD relaxed 112 starts, which were made by docking it at random sites. It then tried 64 changes to the lowest. Another learned potential relaxed 144 more starts. DFT relaxed 1 of the proposed structures.", "known_errors": ["Against 9 binding energies of H, O and small molecules on Ru, Rh and Ir, derived from measurements, the mean absolute error was 0.33 eV (29% of the mean size) in rev-vdW-DF2, 0.49 (43%) in r²SCAN+rVV10, 0.33 (29%) in optB88-vdW and 0.29 (25%) in RPBE. In rev-vdW-DF2, all of them were too strong. RPBE's error is mostly that of NH₃ and two alkanes, which it binds too weakly or not at all. In rev-vdW-DF2, 7 differences between them of over 0.2 eV (0.61 on average) were 25% off, and 100% had the right sign. So rev-vdW-DF2 missed our pass mark (0.2 eV and 25%, with differences under 50% off and 85% right in sign). Trends between faces are barely tested. No measured case had a halogen, a precursor or a large ligand, or was on Mo or a compound.", "A random 75 early fragments were searched again, about three times as hard and from another seed. In rev-vdW-DF2 that found a state over 0.1 eV lower (3% of a mean formation energy) in 6 of them, by at most 0.8 eV. The larger ones among them had had about 50 to 65 starts on PET-MAD, where later ones have 112."], "formation_energy_eV": {"reaction": "2 CH4(g) + NH3(g) + SiH4(g) → SiN(CH3)2* + 4.5 H2(g)", "rev-vdW-DF2": 0.53, "r²SCAN+rVV10": 0.81, "optB88-vdW": 0.49, "RPBE": 1.77, "range": "1.28 eV, 142% of their mean size (0.32 eV without RPBE)", "signs": "agree"}, "in_rev-vdW-DF2": {"bonded": "N to 1 Sc; Si to 4 Sc and 1 Si", "bonds_to_the_slab_Å": {"N5–Sc(s)": [2.32], "Si10–Si(s)": [2.32], "Si10–Sc(s)": [2.86, 2.92, 3.07, 3.26]}, "own_bonds_Å": {"C1–N5": 1.48, "N5–C6": 1.48, "N5–Si10": 1.92}, "bader_charge_e": -0.87, "bader_charges_e": {"C1": 0.32, "N5": -1.35, "C6": 0.28, "Si10": -0.05}, "work_function_eV": {"clean": 2.93, "with_it": 3.02}, "d_band_centre_of_the_bonded_atoms_when_clean_eV": 1.38, "largest_move_of_a_slab_atom_Å": 0.3, "wavenumbers_cm-1": "54 98 107 143 170 209 220 275 289 364 410 503 888 1004 1069 1098 1126 1189 1379 1395 1407 1428 1436 1443 2874 2877 2934 2938 2957 3007", "structure_Å": "C1 0.00 0.00 3.00; H2 0.32 0.85 2.38; H3 -1.05 0.19 3.28; H4 0.62 -0.02 3.92; N5 0.10 -1.27 2.26; C6 -0.39 -2.35 3.14; H7 -0.35 -3.32 2.62; H8 0.22 -2.43 4.07; H9 -1.44 -2.15 3.44; Si10 1.86 -1.65 1.59; Sc(s) -0.85 -1.44 0.15; Si(s) 1.72 -1.42 -0.71; Sc(s) 1.59 1.20 0.04; Sc(s) 4.37 -1.40 0.12; Sc(s) 1.97 -4.06 0.06"}, "run_times": ["a search for a fragment's poses with the learned potential PET-MAD (74 atoms): 516 s on 16 vCPUs (AMD EPYC).", "relaxations with a learned potential, and not DFT (74 atoms): 25 s on one shared H100.", "rev-vdW-DF2 relaxation of a slab, 2 runs (64 to 74 atoms): 66 to 174 s each on 16 vCPUs (Intel Xeon).", "rev-vdW-DF2 single point on a slab, with a search for lower electronic states, 3 runs (64 to 74 atoms): 26 to 263 s each on 16 vCPUs (AMD EPYC, Intel Xeon).", "r²SCAN+rVV10 single point on a slab, with a search for lower electronic states, 2 runs (64 to 74 atoms): 99 s each on 16 vCPUs (AMD EPYC).", "optB88-vdW single point on a slab, with a search for lower electronic states, 2 runs (64 to 74 atoms): 34 to 94 s each on 16 vCPUs (AMD EPYC, Intel Xeon).", "RPBE single point on a slab, with a search for lower electronic states, 2 runs (64 to 74 atoms): 26 to 48 s each on 16 vCPUs (AMD EPYC, Intel Xeon).", "rev-vdW-DF2 force constants of an adsorbate by finite differences in the DFT code, 2 runs (74 atoms): 577 to 721 s each on 16 vCPUs (AMD EPYC, Intel Xeon)."]}